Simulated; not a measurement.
{"formula": "Mn2CoInC", "space_group": "P4/mmm", "property": "electric field gradients and quadrupole couplings", "method": {"name": "r²SCAN", "program": "dft", "known_error": "In our tests on 74 crystals, none a known magnet or with a U, 83 quadrupole couplings lay typically 10% from the measured ones, but small ones can be far off, and in four salts with nearly degenerate d orbitals Fe's Mössbauer splittings were mostly 1.6 to 3 times too large."}, "notes": ["The gradients are for atoms at rest. Vzz is the tensor's principal value of largest size. A coupling is the size of eQVzz/h, for the isotope's tabulated quadrupole moment Q (Stone, IAEA, INDC(NDS)-0833, 2021).", "Spin–orbit coupling is left out, which can move the gradients at and beside In. In our tests it moved some heavy elements' by next to nothing, and Bi's in Bi₂Se₃ by over half.", "The gradients are those of the magnetic state, whose order, uneven filling of the orbitals or slight distortion can give a site a gradient or an asymmetry that the structure's symmetry forbids. Where it makes a site's atoms differ, the largest is given. An NQR line leaves out the hyperfine field of that order, which would split it.", "The remaining notes are on the crystal's structure and ground state.", "r²SCAN puts the magnetic metals Cr, Fe and Co too low in energy beside many of their compounds, so one that has been made can seem unstable, most of all where that element is among its competing phases.", "r²SCAN can give a metal moments that are too large, or that the real one lacks, and can choose the wrong order.", "r²SCAN's large moments on Mn made several metals' volumes over 5% too large in our tests."], "caution": "Some of these results are doubtful; see the notes after them.", "values": {"sites": {"Mn": {"Vzz_1e21_V_per_m2": -8.97, "asymmetry": 0.18, "isotope": "55Mn", "quadrupole_coupling_size_MHz": 71.5, "highest_NQR_line_MHz": 21.3}, "Co": {"Vzz_1e21_V_per_m2": -8.75, "asymmetry": 0.0, "isotope": "59Co", "quadrupole_coupling_size_MHz": 88.8, "highest_NQR_line_MHz": 19.0}, "In": {"Vzz_1e21_V_per_m2": -1.75, "asymmetry": 0.0, "Vzz_axis": "along c", "isotope": "115In", "quadrupole_coupling_size_MHz": 32.6, "highest_NQR_line_MHz": 5.43}, "C": {"Vzz_1e21_V_per_m2": -0.21, "asymmetry": 0.0}}}, "structure": {"cell": {"a": 4.053, "c": 3.882}, "sites": [["Mn", "2e", 0, 0.5, 0.5], ["Co", "1a", 0, 0, 0], ["In", "1c", 0.5, 0.5, 0], ["C", "1b", 0, 0, 0.5]], "relaxed_in": "r²SCAN", "starting_structure": "a calculated one from the Alexandria database"}, "ground_state": {"method": "r²SCAN", "program": "dft", "energy_above_hull_meV_per_atom": 109, "magnetic_order": "ferromagnetic"}, "notes_on_the_results": {"notes": ["By Löwdin's projections, In's p orbital along the axis of Vzz holds 0.94 electrons, and the two across it 0.93 each on average. These counts move charge from anions to cations, so they compare only between sites with like neighbours, and to about 0.03 electron. In our tests an imbalance of under 0.2 electron followed the gradient poorly.", "At Mn, Co and C, a coarser mesh of k-points may change the gradient by up to a quarter, or by 0.04 × 10²¹ V/m² where it is small."]}, "run_times": {"this_property": ["r²SCAN single point with electric field gradients (5 atoms, 5,880 k-points, spin-polarised): 36 s on 16 vCPUs (AMD EPYC).", "r²SCAN single point with electric field gradients (5 atoms, 2,816 k-points, spin-polarised): 70 s on 4 vCPUs (AMD EPYC).", "r²SCAN single point (5 atoms, 1,728 k-points, spin-polarised): 61 s on 4 vCPUs (AMD EPYC).", "Together these used 18 vCPU-minutes."]}}